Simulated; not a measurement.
{"formula": "CuMnFeO4", "space_group": "P4_122", "property": "magnetic ordering temperature, exchange couplings and magnons", "method": {"name": "r²SCAN linear response, with a classical Monte Carlo", "program": "The DFT code and UppASD 6.0.2"}, "notes": ["The spins are turned slightly, with all the electrons free to relax, and the energy is mapped on E = −Σ J e·e over pairs of unit vectors, so a positive J favours parallel spins.", "In a ferrimagnet the Curie–Weiss temperature describes only the susceptibility far above the transition, and says little about the transition itself.", "The response leaves out the U with which the crystal was relaxed.", "The Curie–Weiss temperature is much rougher than an ordering temperature, and can have the wrong sign where couplings compete.", "A coupling's neighbours are the number of such pairs that an atom of its first site has, on average.", "An element's sites are numbered as they come in the structure.", "The remaining notes are on the crystal's structure and ground state.", "In our tests on oxides, the gap in r²SCAN with a U missed measured ones by 0.5 eV on average, and was about as often too wide as too narrow.", "r²SCAN+U can choose the wrong magnetic order, or give one to a crystal that really has none."], "structure": {"cell": {"a": 5.927, "c": 8.349}, "sites": [["Cu", "4c", 0.2535, 0.2535, 0.375], ["Mn", "4a", 0, 0.244, 0], ["Fe", "4b", 0.5, 0.2444, 0], ["O", "8d", 0.0198, 0.238, 0.7692], ["O", "8d", 0.2377, 0.4627, 0.9921]], "relaxed_in": "r²SCAN+U (U = 3 eV on Cu, 1.7 eV on Mn and 2.5 eV on Fe)", "starting_structure": "a calculated one from the Open Quantum Materials Database"}, "values": {"curie_temperature_K": 119, "mean_field_temperature_K": 205, "curie_weiss_temperature_K": -154, "model_keeps_the_order": true, "magnon_bandwidth_meV": 64, "spin_wave_stiffness_meV_Å2": 75, "exchange_stiffness_pJ_per_m": 0.82, "mean_spins_with_what_they_induce_μB": {"Mn": 2.92, "Fe": 4.92}, "chief_couplings": [{"pair": "Mn–Mn", "distance_Å": 2.92, "neighbours": 2, "spins": "parallel", "J_meV": 11.3}, {"pair": "Mn–Mn", "distance_Å": 5.15, "neighbours": 2, "spins": "parallel", "J_meV": 0.7}, {"pair": "Mn–Mn", "distance_Å": 5.15, "neighbours": 4, "spins": "parallel", "J_meV": 0.4}, {"pair": "Mn–Mn", "distance_Å": 5.93, "neighbours": 2, "spins": "parallel", "J_meV": 1.0}, {"pair": "Mn–Mn", "distance_Å": 5.93, "neighbours": 2, "spins": "parallel", "J_meV": -0.4}, {"pair": "Mn–Fe", "distance_Å": 2.96, "neighbours": 2, "spins": "opposed", "J_meV": -12.2}, {"pair": "Mn–Fe", "distance_Å": 2.96, "neighbours": 2, "spins": "opposed", "J_meV": -7.2}, {"pair": "Mn–Fe", "distance_Å": 5.95, "neighbours": 2, "spins": "opposed", "J_meV": 1.1}, {"pair": "Mn–Fe", "distance_Å": 5.95, "neighbours": 2, "spins": "opposed", "J_meV": -0.2}, {"pair": "Fe–Fe", "distance_Å": 2.99, "neighbours": 2, "spins": "parallel", "J_meV": -6.2}, {"pair": "Fe–Fe", "distance_Å": 5.93, "neighbours": 2, "spins": "parallel", "J_meV": -1.3}, {"pair": "Fe–Fe", "distance_Å": 5.93, "neighbours": 2, "spins": "parallel", "J_meV": -0.7}]}, "ground_state": {"method": "r²SCAN+U", "program": "dft", "energy_above_hull_meV_per_atom": 37, "magnetic_order": "ferrimagnetic"}, "notes_on_the_results": {"notes": ["In this calculation it is an insulator, with a gap of 0.12 eV. That is judged on a k-mesh, between whose points so narrow a gap may close. The moments on Cu (0.24 μB) and O2 (0.21 μB) count as induced, and not as spins. Induced moments are by Hirshfeld's partitioning.", "All of one atom's couplings add up to: Mn +69.9, Fe +24.0 meV. In such a sum each counts as positive where it favours this order. The model fades them out between 7 and 14 Å, and each sum is of the faded ones, though the chief couplings are given whole. In the model, parallel spins lie 40 meV per spin above this order, with the structure held.", "In the model this order is stable against every small turn, so no spiral, canting or other order lies lower.", "The magnons are from linear spin-wave theory without anisotropy. Their stiffness is the geometric mean of three principal values that run from 50 to 160 meV Å².", "The response is on a k-mesh of 108 points, with a smearing of 0.05 eV. The DFT code warned that this smearing is too wide for a gap on that mesh, so the couplings may be far from those at 0 K. The DFT code warned that this mesh is coarse for partly filled bands, so the couplings may be far off.", "With the same couplings, quantum spins that all had one S would have mean-field and Curie–Weiss temperatures (S + 1)/S times as large as these classical ones. But the model's moments differ in size, and if the real spins do too, no such factor holds.", "For Cr, Mn, Fe and Ni, r²SCAN's couplings are usually too strong (judging by Alaei et al., arXiv:2504.15764). Classical spins order too low, which partly hides that in the temperature."]}, "run_times": {"this_property": ["r²SCAN single point (28 atoms, 64 k-points, spin-polarised, light settings): 46 s on 4 vCPUs (AMD EPYC).", "r²SCAN single point with exchange couplings (28 atoms, 108 k-points, spin-polarised): 13 min on 16 vCPUs (Intel Xeon).", "UppASD, classical Heisenberg Monte Carlo temperature scan with the model's ground state and spin waves (8 spins and 1,224 couplings per cell, supercells of some thousands of spins): 2.4 min on 2 vCPUs (AMD EPYC).", "Together these used 3.7 vCPU-hours."]}}